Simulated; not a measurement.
{"formula": "SiC", "crystal": "4H-SiC", "space_group": "P6_3mc", "property": "how much a point defect lowers the lattice thermal conductivity", "of": {"defect": "Ti on Si's site", "site": "2a (0, 0, 0)", "charge": 0, "unpaired_electrons": 0, "guest's_distance_from_that_site_in_r²SCAN_Å": 0.05, "masses_amu": {"Ti": 47.9, "Si": 28.1}, "1e20_per_cm3_as_percent_of_the_atoms": 0.1}, "series": ["Defects on Si's site in 4H-SiC, at a charge of 0, as scatterers of heat", "Ti on Si's site in 4H-SiC, at each charge, as a scatterer of heat", "Ti on Si's site in different crystals, at a charge of 0, as a scatterer of heat"], "method": {"programs": "VASP 6.6.1 for the forces, phono3py 4.13 for three-phonon scattering and the Boltzmann equation, FourPhonon 1.3 for four-phonon scattering, and our own scripts for the sum over the three lowest branches, isotope scattering (by Tamura's formula), relaxations, force constants and T-matrix", "steps": ["The defect's spin and starting structure were taken from a separate search of ours in VASP, among several structures. By that search's energies in r²SCAN, set against HSE06's band edges, this is its stable charge for Fermi levels from 0 to 3.14 eV above the valence-band top, in a gap of 3.14 eV.", "It was relaxed in r²SCAN in supercells of 72 and 256 sites, and from r²SCAN's structure in HSE06 and in PBEsol in 72, each at that method's own lattice constants. Since one k-point can distort a defect in the small supercell, r²SCAN relaxed it there with 3 symmetric ones, and the force that one alone then leaves was taken out of the other two methods' relaxations. Its distances and stretching constants are given for the large supercell in r²SCAN, and for the small one in the other two.", "In each of those, force constants were calculated for the guest and its first neighbours, and for any far-moved or spin-bearing atoms and their neighbours, by moves of ±0.02 Å, with symmetry used for equivalent atoms. In r²SCAN's small supercell that was done for the nearest 18 atoms, out to about the second neighbours, and every method takes the outer ones' part from there. HSE06 and PBEsol take the change from the small supercell to the large one from r²SCAN. Further out, to about 8 Å, the change in the force constants comes from the defect's strain and the pure crystal's third-order constants.", "Each phonon's rate of scattering is the T-matrix's, which holds to all orders for one defect in an endless crystal (after Mingo and others, 2010). It's averaged over the defect's orientations, multiplied by the concentration, and added to the phonon's other rates. A rate that is given for a frequency is a weighted mean over the phonons within about 12% of it, each scaled to it as the fourth power (or within about 20% and as the square, for the pure crystal's). So near a sharp resonance it can be far from the rate at that very frequency. Mass and bonds interfere, so their separate parts don't add up to the whole. A resonance here is a frequency at which one scattering channel's phase shift rises through an odd multiple of π/2, where that channel scatters as strongly as it can. It may be sharp or very broad, and is counted only if the shift goes on by at least 0.1π before it falls back. The shifts are found with the crystal's spectrum smoothed over about 0.2% of its highest frequency, so a resonance that needs a sharper feature of that spectrum, such as a flat band's edge, isn't counted. In 200 tests on coarser grids of frequencies and wavevectors, 96% gave the same result within 3%. In the others the lowest resonance moved by up to 60%, or was found on only one grid.", "The pure crystal was relaxed in each method, at 0 K and with no thermal expansion. HSE06's was relaxed in r²SCAN with the hybrid's change in the forces and stress added, as found in a supercell of 72 atoms.", "Its harmonic force constants come from moving each atom by ±0.02 Å, in r²SCAN in a supercell of 256 atoms. HSE06's and PBEsol's are those, plus the method's own difference from r²SCAN in 72 atoms. Each supercell has one k-point, away from Γ, and a cutoff of 420 eV. The dipoles' long-range part has VASP's Born charges in PBEsol, and the electronic permittivity in r²SCAN from our DFT code. It's multiplied by 1.02 in HSE06 and 0.92 in PBEsol, as fitted to their distant force constants.", "Its third- and fourth-order constants were fitted to the forces in small, randomly shaken supercells, in r²SCAN and in PBEsol. HSE06 has no fit of its own. It takes r²SCAN's, with the third order multiplied by 1.03, the ratio of the two methods' cubic forces in one shaken supercell.", "The conductivity is the lattice's alone, with three-phonon, four-phonon and natural isotope scattering, and is a mean over directions unless one is named. Relaxation times were summed over a mesh of 3,703 wavevectors, except in the three lowest branches, which our own script summed over 6,000 distinct ones that crowd towards Γ. There the three- and four-phonon rates are interpolated, with the three-phonon ones near Γ calculated on meshes two and four times as fine. For longer waves than were calculated, both are taken to fall as the square of the frequency. What the full solution of the Boltzmann equation adds to the relaxation times' result was taken from a mesh of 1,125 wavevectors, and the tunnelling between branches was added."], "known_error": "This method missed our pass mark against measurements at 300 K. For 11 impurities that give few free carriers, r²SCAN's added thermal resistivity is typically off by a factor of 1.6, either way, where the mark was 1.5. The worst three are off by 2.5 to 3, and the conductivity itself typically by 22%. Of 21 pairs of their samples that differ clearly, 15 are in the right order. A twelfth impurity gave no result. The change in the force constants is cut off beyond the nearest atoms, in every method alike. Against r²SCAN's own forces for a frozen sound wave, on ten dopants, that put the bonds' part of the scattering off by about 10% in the middle of the acoustic band, and by a typical factor of 1.5 (2.7 at worst) at the lowest frequencies tested, either way. Against published calculations of 12 defects, r²SCAN's added resistivity is within 40% for nine. For three shallow dopants it's about two to four times smaller than theirs, which we haven't explained."}, "results": {"r²SCAN": {"mean_conductivity_at_300_K_W_per_m_K": {"pure": 412, "1e17 per cm³": 411, "1e18 per cm³": 405, "1e19 per cm³": 357, "1e20 per cm³": 225, "1e21 per cm³": 96.1}, "defects_per_cm3_that_lower_it_by": {"a tenth": 6.8e+18, "half": 1.3e+20}, "with_1e20_defects_per_cm3": {"fall_at_300_K_percent": 45, "added_thermal_resistivity_at_300_K_m_K_per_kW": 2.0, "conductivity_at_300_K_with_part_of_the_scattering_W_per_m_K": {"the change of mass alone": 307, "the change of the bonds alone": 274}, "other_conductivities_W_per_m_K": {"across c, at 300 K": {"pure": 438, "with_defects": 234}, "along c, at 300 K": {"pure": 360, "with_defects": 209}, "at 200 K": {"pure": 898, "with_defects": 398}, "at 400 K": {"pure": 260, "with_defects": 160}, "at 600 K": {"pure": 150, "with_defects": 105}, "with boundaries that limit free paths to 20 nm, at 300 K": {"pure": 32.1, "with_defects": 26.3}, "with boundaries that limit free paths to 100 nm, at 300 K": {"pure": 93.8, "with_defects": 58.6}, "with boundaries that limit free paths to 1000 nm, at 300 K": {"pure": 233, "with_defects": 114}}, "below_which_half_of_the_heat_is_carried_by_relaxation_times_at_300_K": {"frequency_THz": {"pure": 5.1}, "free_path_nm": {"pure": 700}}, "mean_scattering_rates_of_phonons_at_300_K_per_ns": {"2 THz": {"by_the_defects": 0.2, "by_their_mass_alone": 0.037, "by_their_bonds_alone": 0.16, "in_the_pure_crystal": 1.9}, "3 THz": {"by_the_defects": 1.2, "by_their_mass_alone": 0.21, "by_their_bonds_alone": 0.81, "in_the_pure_crystal": 6.6}, "4 THz": {"by_the_defects": 5.1, "by_their_mass_alone": 0.8, "by_their_bonds_alone": 2.7, "in_the_pure_crystal": 6.6}, "6 THz": {"by_the_defects": 130, "by_their_mass_alone": 7.5, "by_their_bonds_alone": 23, "in_the_pure_crystal": 22}, "8 THz": {"by_the_defects": 120, "by_their_mass_alone": 58, "by_their_bonds_alone": 97, "in_the_pure_crystal": 30}, "12 THz": {"by_the_defects": 55, "by_their_mass_alone": 33, "by_their_bonds_alone": 30, "in_the_pure_crystal": 100}}}, "lowest_resonance": {"frequency_THz": 6.3}, "the_guest's_neighbours": [{"to": "3 C", "distance_Å": 2.0, "stretching_constant_eV_per_Å2": 12.3}, {"to": "1 C", "distance_Å": 2.02, "stretching_constant_eV_per_Å2": 10.8}], "Si's_neighbours_in_the_pure_crystal": [{"to": "4 C", "distance_Å": 1.88, "stretching_constant_eV_per_Å2": 10.2}], "principal_stiffnesses_against_moving_that_atom_alone_eV_per_Å2": {"Ti": [21.0, 25.8, 25.8], "Si in the pure crystal": [25.7, 26.7, 26.7]}}, "HSE06": {"mean_conductivity_at_300_K_W_per_m_K": {"pure": 454, "1e17 per cm³": 453, "1e18 per cm³": 445, "1e19 per cm³": 388, "1e20 per cm³": 239, "1e21 per cm³": 99.2}, "defects_per_cm3_that_lower_it_by": {"a tenth": 6.1e+18, "half": 1.2e+20}, "with_1e20_defects_per_cm3": {"fall_at_300_K_percent": 47, "added_thermal_resistivity_at_300_K_m_K_per_kW": 2.0, "conductivity_at_300_K_with_part_of_the_scattering_W_per_m_K": {"the change of mass alone": 334, "the change of the bonds alone": 293}, "other_conductivities_W_per_m_K": {"across c, at 300 K": {"pure": 482, "with_defects": 248}, "along c, at 300 K": {"pure": 396, "with_defects": 221}, "at 200 K": {"pure": 973, "with_defects": 412}, "at 400 K": {"pure": 287, "with_defects": 171}, "at 600 K": {"pure": 165, "with_defects": 113}, "with boundaries that limit free paths to 20 nm, at 300 K": {"pure": 33.0, "with_defects": 27.1}, "with boundaries that limit free paths to 100 nm, at 300 K": {"pure": 98.2, "with_defects": 61.0}, "with boundaries that limit free paths to 1000 nm, at 300 K": {"pure": 251, "with_defects": 119}}, "below_which_half_of_the_heat_is_carried_by_relaxation_times_at_300_K": {"frequency_THz": {"pure": 5.1}, "free_path_nm": {"pure": 820}}, "mean_scattering_rates_of_phonons_at_300_K_per_ns": {"2 THz": {"by_the_defects": 0.21, "by_their_mass_alone": 0.038, "by_their_bonds_alone": 0.17, "in_the_pure_crystal": 1.8}, "3 THz": {"by_the_defects": 1.2, "by_their_mass_alone": 0.21, "by_their_bonds_alone": 0.85, "in_the_pure_crystal": 6.0}, "4 THz": {"by_the_defects": 5.3, "by_their_mass_alone": 0.8, "by_their_bonds_alone": 2.9, "in_the_pure_crystal": 5.9}, "6 THz": {"by_the_defects": 140, "by_their_mass_alone": 7.5, "by_their_bonds_alone": 24, "in_the_pure_crystal": 20}, "8 THz": {"by_the_defects": 120, "by_their_mass_alone": 57, "by_their_bonds_alone": 100, "in_the_pure_crystal": 30}, "12 THz": {"by_the_defects": 54, "by_their_mass_alone": 33, "by_their_bonds_alone": 29, "in_the_pure_crystal": 91}}}, "lowest_resonance": {"frequency_THz": 6.3}, "the_guest's_neighbours": [{"to": "3 C", "distance_Å": 1.98, "stretching_constant_eV_per_Å2": 12.6}, {"to": "1 C", "distance_Å": 2.02, "stretching_constant_eV_per_Å2": 11.0}], "Si's_neighbours_in_the_pure_crystal": [{"to": "4 C", "distance_Å": 1.88, "stretching_constant_eV_per_Å2": 10.7}], "principal_stiffnesses_against_moving_that_atom_alone_eV_per_Å2": {"Ti": [21.4, 26.2, 26.2], "Si in the pure crystal": [26.3, 27.4, 27.4]}}, "PBEsol": {"mean_conductivity_at_300_K_W_per_m_K": {"pure": 415, "1e17 per cm³": 414, "1e18 per cm³": 406, "1e19 per cm³": 355, "1e20 per cm³": 216, "1e21 per cm³": 89.1}, "defects_per_cm3_that_lower_it_by": {"a tenth": 6.2e+18, "half": 1.1e+20}, "with_1e20_defects_per_cm3": {"fall_at_300_K_percent": 48, "added_thermal_resistivity_at_300_K_m_K_per_kW": 2.2, "conductivity_at_300_K_with_part_of_the_scattering_W_per_m_K": {"the change of mass alone": 310, "the change of the bonds alone": 265}, "other_conductivities_W_per_m_K": {"across c, at 300 K": {"pure": 440, "with_defects": 224}, "along c, at 300 K": {"pure": 363, "with_defects": 201}, "at 200 K": {"pure": 888, "with_defects": 369}, "at 400 K": {"pure": 262, "with_defects": 155}, "at 600 K": {"pure": 151, "with_defects": 103}, "with boundaries that limit free paths to 20 nm, at 300 K": {"pure": 31.6, "with_defects": 25.8}, "with boundaries that limit free paths to 100 nm, at 300 K": {"pure": 92.0, "with_defects": 57.1}, "with boundaries that limit free paths to 1000 nm, at 300 K": {"pure": 230, "with_defects": 111}}, "below_which_half_of_the_heat_is_carried_by_relaxation_times_at_300_K": {"frequency_THz": {"pure": 4.9}, "free_path_nm": {"pure": 850}}, "mean_scattering_rates_of_phonons_at_300_K_per_ns": {"2 THz": {"by_the_defects": 0.26, "by_their_mass_alone": 0.043, "by_their_bonds_alone": 0.21, "in_the_pure_crystal": 2.2}, "3 THz": {"by_the_defects": 1.6, "by_their_mass_alone": 0.25, "by_their_bonds_alone": 1.1, "in_the_pure_crystal": 6.0}, "4 THz": {"by_the_defects": 7.2, "by_their_mass_alone": 0.96, "by_their_bonds_alone": 3.7, "in_the_pure_crystal": 5.8}, "6 THz": {"by_the_defects": 170, "by_their_mass_alone": 10, "by_their_bonds_alone": 36, "in_the_pure_crystal": 23}, "8 THz": {"by_the_defects": 98, "by_their_mass_alone": 57, "by_their_bonds_alone": 87, "in_the_pure_crystal": 35}, "12 THz": {"by_the_defects": 54, "by_their_mass_alone": 30, "by_their_bonds_alone": 30, "in_the_pure_crystal": 100}}}, "lowest_resonance": {"frequency_THz": 5.9}, "the_guest's_neighbours": [{"to": "3 C", "distance_Å": 1.99, "stretching_constant_eV_per_Å2": 12.1}, {"to": "1 C", "distance_Å": 2.02, "stretching_constant_eV_per_Å2": 10.7}], "Si's_neighbours_in_the_pure_crystal": [{"to": "4 C", "distance_Å": 1.89, "stretching_constant_eV_per_Å2": 10.3}], "principal_stiffnesses_against_moving_that_atom_alone_eV_per_Å2": {"Ti": [20.1, 24.6, 24.6], "Si in the pure crystal": [24.6, 25.6, 25.6]}}}, "agreement": "At 300 K, 1e20 of these defects per cm³ lower the mean conductivity by 45% in r²SCAN, 47% in HSE06 and 48% in PBEsol. So the methods agree closely on the added resistivity, whose largest value is 1.12 times the smallest. Beside that of the Si that it replaces, the guest's mean stiffness is 8% lower in r²SCAN, 9% lower in HSE06 and 9% lower in PBEsol. In r²SCAN the changes of mass and of the bonds scatter about equally; in HSE06 and PBEsol the change of the bonds alone scatters more than that of mass. The lowest resonance is at 6.3 THz in r²SCAN, 6.3 THz in HSE06 and 5.9 THz in PBEsol.", "structure": {"host": {"cell_in_Å": {"r²SCAN": {"a": 3.076, "c": 10.071}, "HSE06": {"a": 3.069, "c": 10.048}, "PBEsol": {"a": 3.079, "c": 10.08}}, "sites_in_r²SCAN": [["Si", "2a", 0.0, 0.0, 0.0], ["Si", "2b", 0.3333, 0.6667, 0.25], ["C", "2a", 0.0, 0.0, 0.1874], ["C", "2b", 0.3333, 0.6667, 0.4381]], "starting_structure": "a calculated one from the Alexandria database"}, "the_guest's_place_in_r²SCAN_as_fractions_of_the_cell": [0.002, 0.001, 0.995], "nearby_atoms_in_r²SCAN_in_Å_from_the_guest_with_x_along_a_and_y_in_the_plane_of_a_and_b": [["Ti", 0.0, 0.0, 0.0], ["C", 1.65, 0.95, -0.62], ["C", -1.65, 0.94, -0.62], ["C", -0.01, -1.91, -0.62], ["C", 0.0, 0.0, 2.02], ["Si", 1.56, 0.9, -2.48], ["C", 0.0, 0.0, -3.07], ["Si", -1.57, 0.9, -2.48], ["Si", -0.01, -1.81, -2.48], ["Si", -1.56, 2.68, 0.05], ["Si", 1.54, -2.69, 0.05], ["Si", 3.1, 0.0, 0.05], ["Si", 1.55, 2.68, 0.05], ["Si", -3.1, 0.0, 0.05], ["Si", -1.55, -2.69, 0.05], ["Si", 0.0, 1.78, 2.58], ["Si", 1.54, -0.89, 2.58], ["Si", -1.55, -0.89, 2.58]]}, "notes": {"on all the methods": ["These values are for this defect alone, spread at random, with no clusters or precipitates. The higher concentrations may be far more than the crystal can dissolve.", "Spin–orbit coupling is left out.", "In r²SCAN, the added resistivity at 1e20 per cm³ changes by 2.3% without the finest mesh of wavevectors, by relaxation times, and by 2.1% if the second neighbours' own force constants come from the strain alone.", "In the small supercell, one k-point leaves a force of up to 0.21 eV/Å in r²SCAN on the structure that was relaxed with several. So the defect feels its periodic images strongly there, and the other methods' differences from r²SCAN are less sure.", "The pure crystal's own force constants and scattering rates were calculated once beforehand, in 392 core-hours, which the runs below leave out."]}, "run_times": ["r²SCAN relaxation in VASP, 2 runs (72 to 256 atoms): 244 to 1,793 s each on 32 vCPUs (AMD EPYC).", "r²SCAN relaxation in VASP (72 atoms): 77 s on 16 vCPUs (AMD EPYC).", "r²SCAN force constants in VASP (72 atoms): 1,747 s on 16 vCPUs (AMD EPYC).", "the change in the force constants, and the supercell's stability, 4 runs: 1 to 3 s each on 4 vCPUs (AMD EPYC).", "r²SCAN force constants in VASP, 3 runs (256 atoms): 1,332 to 1,947 s each on 32 vCPUs (AMD EPYC, Intel Xeon).", "the T-matrix, and the Boltzmann equation in phono3py, 3 runs: 230 to 332 s each on 16 vCPUs (AMD EPYC, Intel Xeon).", "the scattering's phase shifts, for any resonances, 3 runs: 70 to 80 s each on 16 vCPUs (Intel Xeon).", "HSE06 relaxation in VASP (72 atoms): 176 s on 16 vCPUs (Intel Xeon).", "HSE06 force constants in VASP (72 atoms): 1,486 s on 16 vCPUs (AMD EPYC).", "PBEsol relaxation in VASP (72 atoms): 70 s on 16 vCPUs (AMD EPYC).", "PBEsol force constants in VASP (72 atoms): 304 s on 16 vCPUs (AMD EPYC)."]}